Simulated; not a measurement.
{"fragment": "Al(C2H5)Cl", "formula": "AlC2H5Cl", "face": "γ-TiAl(110)", "about": "Part of a network of reactions for the thermal atomic layer deposition of TiAl on itself. The slab was cut from the crystal at rev-vdW-DF2's lattice (a = 2.808, c = 4.064 Å), and is 8.4 Å thick, with its lowest 57% of atoms held and Al outermost. Its indices are those of the usual four-atom cell, whose a is √2 times that one. In rev-vdW-DF2 it had the lowest surface energy, by only 1 to 3%, of 8 endings of 5 low-index faces that aren't polar, each in its smallest cell, at chemical potentials midway between those of the film's equilibria with its two neighbouring solids. In rev-vdW-DF2's tests of this slab with Cl, CO and an adatom, a finer k-mesh than the energies' moved an energy of adsorption by up to 0.02 eV (1.3%), a wider cell (where the site was the same) by 0.02 eV (1.4%), and more held layers by 0.09 eV (6.0%), where the percentages are of those energies' mean size. The film is taken to be this form of the crystal, though it may grow in another, or be amorphous. The clean slab has no moment in rev-vdW-DF2, but r²SCAN+rVV10 has a magnetic state that is 5 meV an atom lower, which isn't used.", "method": "Plane-wave PAW DFT. rev-vdW-DF2 made the structures and vibrations, from starts that learned potentials proposed, and r²SCAN+rVV10, optB88-vdW and RPBE are single points on those structures. optB88-vdW is close kin to rev-vdW-DF2, so their agreement shows little, and RPBE has no dispersion, so it binds large fragments too weakly. A star marks what is adsorbed. Each fragment is alone in its cell on a clean face, where a film that grows is crowded and rough. Energies are electronic, with no zero-point energy unless they say so. The slab is Al48Ti36, with its lowest 48 atoms held, in a cell of 1.37 nm² by 27.5 Å, with a dipole correction. Its k-mesh is 2×2 shifted for structures and 3×3 for energies, which are extrapolated from a Gaussian smearing of 0.2 eV. Each energy had a search for lower electronic states. rev-vdW-DF2's also tested for a magnet, and the other methods have spin only where it found one. Free molecules and solids were relaxed in rev-vdW-DF2 too, in cells and meshes of their own, and each method has one cutoff for them and the slab. Atoms count as bonded within 1.22 times the sum of their covalent radii plus 0.1 Å, and hollows of different stacking aren't told apart. Wavenumbers are with the slab held still, so by the reduced mass the stretch of a bond to one of its atoms is too low, by up to about half where that atom is much the lighter.", "search": "The learned potential PET-MAD relaxed 112 starts, which were made by docking it at random sites. It then tried 64 changes to the lowest. Another learned potential relaxed 144 more starts. DFT relaxed 5 of the proposed structures.", "known_errors": ["Against 9 binding energies of H, O and small molecules on Ru, Rh and Ir, derived from measurements, the mean absolute error was 0.33 eV (29% of the mean size) in rev-vdW-DF2, 0.49 (43%) in r²SCAN+rVV10, 0.33 (29%) in optB88-vdW and 0.29 (25%) in RPBE. In rev-vdW-DF2, all of them were too strong. RPBE's error is mostly that of NH₃ and two alkanes, which it binds too weakly or not at all. In rev-vdW-DF2, 7 differences between them of over 0.2 eV (0.61 on average) were 25% off, and 100% had the right sign. So rev-vdW-DF2 missed our pass mark (0.2 eV and 25%, with differences under 50% off and 85% right in sign). Trends between faces are barely tested. No measured case had a halogen, a precursor or a large ligand, or was on Mo or a compound.", "In all 26 whole reactions that were checked against tabulated enthalpies (of metal halides, carbonyls and RuO₄), all four methods put the way from the gaseous precursor to the film too far uphill, by a mean 1.6 to 1.9 eV a molecule (47% to 57% of the mean size). Their spread doesn't show this error, and how it's shared among the steps is unknown.", "A random 75 early fragments were searched again, about three times as hard and from another seed. In rev-vdW-DF2 that found a state over 0.1 eV lower (3% of a mean formation energy) in 6 of them, by at most 0.8 eV. The larger ones among them had had about 50 to 65 starts on PET-MAD, where later ones have 112."], "first_starts_that_became_something_else_on_PET-MAD": {"Al(C2H5)* + Cl*": 1}, "formation_energy_eV": {"reaction": "Al(solid) + 2 CH4(g) + HCl(g) → Al(C2H5)Cl* + 2 H2(g)", "rev-vdW-DF2": -1.04, "r²SCAN+rVV10": -1.03, "optB88-vdW": -1.21, "RPBE": -0.25, "range": "0.96 eV, 109% of their mean size (0.18 eV without RPBE)", "signs": "agree"}, "in_rev-vdW-DF2": {"bonded": "Al to 4 Al and 1 Ti; Cl to 1 Al", "bonds_to_the_slab_Å": {"Al1–Ti(s)": [2.66], "Al1–Al(s)": [2.87, 2.87, 2.92, 2.92], "Cl9–Al(s)": [2.36]}, "own_bonds_Å": {"Al1–C2": 1.99, "C2–H3": 1.11, "C2–H4": 1.1, "C2–C5": 1.54, "C5–H6": 1.1, "C5–H7": 1.1, "C5–H8": 1.1, "Al1–Cl9": 2.44}, "bader_charge_e": -0.59, "bader_charges_e": {"Al1": 1.0, "C2": -0.65, "H3": -0.03, "H4": -0.01, "C5": 0.03, "H6": -0.03, "H7": -0.01, "H8": -0.01, "Cl9": -0.88}, "work_function_eV": {"clean": 4.29, "with_it": 4.42}, "d_band_centre_of_the_bonded_atoms_when_clean_eV": 1.13, "largest_move_of_a_slab_atom_Å": 0.19, "structure_Å": "Al1 0.00 0.00 1.38; C2 -0.70 0.83 3.05; H3 -1.71 1.26 2.86; H4 -0.85 0.02 3.79; C5 0.23 1.91 3.61; H6 0.36 2.74 2.90; H7 1.24 1.50 3.82; H8 -0.15 2.34 4.55; Cl9 1.72 -1.36 2.45; Ti(s) 0.02 -0.05 -1.27; Al(s) 2.13 -1.47 0.14; Al(s) -2.13 -1.43 0.00; Al(s) 2.08 1.38 -0.03; Al(s) -2.16 1.35 -0.05"}, "run_times": ["a search for a fragment's poses with the learned potential PET-MAD (93 atoms): 869 s on 16 vCPUs (Intel Xeon).", "relaxations with a learned potential, and not DFT (93 atoms): 32 s on one shared H100.", "rev-vdW-DF2 relaxation of a slab, 6 runs (84 to 93 atoms): 24 to 473 s each on 16 vCPUs (AMD EPYC, Intel Xeon).", "rev-vdW-DF2 single point on a slab, with a search for lower electronic states, 3 runs (84 to 93 atoms): 22 to 315 s each on 16 vCPUs (AMD EPYC).", "r²SCAN+rVV10 single point on a slab, with a search for lower electronic states, 2 runs (84 to 93 atoms): 122 to 613 s each on 16 vCPUs (AMD EPYC, Intel Xeon).", "optB88-vdW single point on a slab, with a search for lower electronic states, 2 runs (84 to 93 atoms): 37 to 66 s each on 16 vCPUs (AMD EPYC).", "RPBE single point on a slab, with a search for lower electronic states, 2 runs (84 to 93 atoms): 27 to 52 s each on 16 vCPUs (AMD EPYC).", "rev-vdW-DF2 force constants of an adsorbate by finite differences in the DFT code, 2 runs (93 atoms): 381 to 560 s each on 16 vCPUs (AMD EPYC, Intel Xeon)."]}